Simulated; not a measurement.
{"step": "SiH4* → SiH3* + H*", "covered_by": "Si*, 20 in the cell, or 12.6 a nm²", "face": "MnP-type RhSi(011)", "about": "Part of a network of reactions for the thermal atomic layer deposition of RhSi on itself. The slab was cut from the crystal at rev-vdW-DF2's lattice (a = 5.570, b = 3.107, c = 6.393 Å), and is 7.0 Å thick, with its lowest 50% of atoms held and Si outermost. In rev-vdW-DF2 it had the lowest surface energy of 38 endings of 9 low-index faces that aren't polar, each in its smallest cell, at chemical potentials midway between those of the film's equilibria with its two neighbouring solids. In rev-vdW-DF2's tests of this slab with Cl, CO and an adatom, a finer k-mesh than the energies' moved an energy of adsorption by up to 0.02 eV (1.2%), and more held layers by 0.05 eV (3.8%), where the percentages are of those energies' mean size. The film is taken to be this form of the crystal, though it may grow in another, or be amorphous.", "method": "Plane-wave PAW DFT in our DFT code. rev-vdW-DF2 made the structures and vibrations, from starts that learned potentials proposed, and r²SCAN+rVV10, optB88-vdW and RPBE are single points on those structures. optB88-vdW is close kin to rev-vdW-DF2, so their agreement shows little. RPBE has no dispersion, so it binds large fragments too weakly, to the slab and to each other. A star marks what is adsorbed. Energies are electronic, with no zero-point energy unless they say so. PET-MAD ran with D3 dispersion. The slab is Rh48Si48, with its lowest 48 atoms held, in a cell of 1.58 nm² by 25 Å, with a dipole correction. Its k-mesh is 2×2 shifted for structures and 2×2 shifted for energies, which are extrapolated from a Gaussian smearing of 0.2 eV. Each energy had a search for lower electronic states. rev-vdW-DF2's also tested for a magnet, and the other methods have spin only where it found one. In a bond or a structure the slab's atoms are marked (s) and the layer's (l), and z is from the slab's highest atom under the layer alone. Atoms count as bonded within 1.22 times the sum of their covalent radii plus 0.1 Å, and hollows of different stacking aren't told apart. Wavenumbers are with the slab held still, so by the reduced mass the stretch of a bond to one of its atoms is too low, by up to about half where that atom is much the lighter. The layer is held still too, so the stretch of a heavy atom's bond to one of its light atoms can be several times too low. The layer serves as the surface. Its atoms stay near their places in the lowest arrangement found in which all touch the slab, and none of the slab's moves by over about 1.8 Å. Each energy is taken against that layer alone. Whatever the equation names is added to the whole layer. Whether such a layer would form, or last at a process's temperature, isn't tested here. Each reactant and product is at its lowest found, in a cell of its own with the whole layer. But SiH4* was sought by landing the free molecule, so a lower form may lie behind a barrier. A path may pass through such a form, and the values still count from the given one.", "the_layer_alone_in_rev-vdW-DF2": {"copies_by_their_bonds": {"Si to 2 Rh and 1 Si": 8, "Si to 1 Rh and 1 Si": 7, "Si to 1 Si": 3, "Si to 2 Rh": 1, "Si to 1 Rh and 2 Si": 1}, "contacts_of_bonding_length_between_copies": {"Si–Si": 27}}, "search": "The learned potential PET-MAD began 18 scans and 40 guesses with the bonds half made, and refined the lowest. DFT tried 2 of its lowest paths, and a lower one may exist. Moves between sites are taken to be faster than the step.", "known_errors": ["Against 15 barriers of small molecules on Ru, Rh, Ir and NiAl, derived from measurements (three are those of functionals that match molecular beams, one of them RPBE), the mean absolute error was 0.41 eV (46% of the mean size) in rev-vdW-DF2, 0.50 (55%) in r²SCAN+rVV10, 0.35 (39%) in optB88-vdW and 0.16 (18%) in RPBE. On average rev-vdW-DF2 put the 7 from the gas 0.56 eV (77%) too low, the 5 splittings on the surface 0.29 eV (31%) too low and the 3 recombinations 0.28 eV (22%) too high. In rev-vdW-DF2, 29 differences between them of over 0.2 eV (0.87 on average) were 58% off, and 86% had the right sign. So rev-vdW-DF2 missed our pass mark (0.2 eV and 25%, with differences under 50% off and 85% right in sign). RPBE met it. Trends between faces are barely tested. No measured case had a halogen, a precursor or a large ligand, or was on Mo or a silicide.", "That check is of clean faces. Among spectators only two values were checked, water's binding among O on Ru and CO's barrier to burning among O on Rh (with 0.44 of a layer, against the measured 0.5), and the mean absolute error was 0.18 eV (20% of the mean size) in rev-vdW-DF2, 0.33 (37%) in r²SCAN+rVV10, 0.18 (21%) in optB88-vdW and 0.27 (30%) in RPBE. These are too few for a pass.", "A lower arrangement may exist. A fragment that is no step's reactant has seldom had such a start.", "Of 161 random states and tops on covered faces, a search twice as long from another seed found one lower by over 0.1 eV for 29 (18%), by 1.12 eV at most, and only a higher one for 25. It found one for 1 of the 2 that had none.", "In 14 random cases with no spin in the narrower cells, VASP's r²SCAN+rVV10 gave the saddles' heights over their two ends within 0.008 eV of this program's on average (1.0% of their mean size), and 0.04 eV at worst."], "outcome": "The top is a saddle that was converged on DFT's forces, with a negative curvature along its mode. DFT relaxations from its two sides gave the structures before and after it. Those could stop at 0.05 eV/Å, so either may be a shelf and no true minimum.", "top_above_the_reactants_eV": {"covered": {"rev-vdW-DF2": 0.4, "r²SCAN+rVV10": 0.34, "optB88-vdW": 0.46, "RPBE": 0.46, "range": "0.12 eV, 29% of their mean size (0.12 eV without RPBE)"}, "clean": {"rev-vdW-DF2": 0.09, "r²SCAN+rVV10": 0.12, "optB88-vdW": 0.05, "RPBE": 0.05}}, "top_above_the_free_molecule_eV": {"covered": {"rev-vdW-DF2": 0.14, "r²SCAN+rVV10": 0.08, "optB88-vdW": 0.15, "RPBE": 0.59, "range": "0.51 eV, 212% of their mean size (0.07 eV without RPBE)", "signs": "agree"}, "clean": {"rev-vdW-DF2": -0.33, "r²SCAN+rVV10": -0.38, "optB88-vdW": -0.32, "RPBE": 0.19}}, "top_above_the_products_eV": {"covered": {"rev-vdW-DF2": 1.14, "r²SCAN+rVV10": 1.29, "optB88-vdW": 1.17, "RPBE": 1.2, "range": "0.15 eV, 13% of their mean size (0.15 eV without RPBE)"}, "clean": {"rev-vdW-DF2": 1.1, "r²SCAN+rVV10": 1.25, "optB88-vdW": 1.02, "RPBE": 1.0}}, "reaction_energy_eV": {"covered": {"rev-vdW-DF2": -0.74, "r²SCAN+rVV10": -0.95, "optB88-vdW": -0.71, "RPBE": -0.74, "range": "0.24 eV, 31% of their mean size (0.24 eV without RPBE)", "signs": "agree"}, "clean": {"rev-vdW-DF2": -1.01, "r²SCAN+rVV10": -1.13, "optB88-vdW": -0.97, "RPBE": -0.95}}, "rise_of_the_top_from_the_clean_face_eV": {"rev-vdW-DF2": 0.47, "r²SCAN+rVV10": 0.46, "optB88-vdW": 0.46, "RPBE": 0.4, "range": "0.07 eV, 16% of their mean size (0.01 eV without RPBE)", "signs": "agree"}, "rates": {"about": "By transition-state theory, at kT/h over the highest in free energy of the top and the two sides, with no tunnelling, diffusion or count of equivalent paths. Where two fragments meet, a constant is per site, and is to be multiplied by both coverages. The adsorbate's atoms vibrate harmonically on a rigid slab, with imaginary modes and those under 50 cm⁻¹ raised to that, which understates the entropy of what is loosely bound. They leave out the layer's own vibrations and the entropy of its arrangements.", "°C": [200, 300, 400], "forward": {"rev-vdW-DF2_zero_point_change_to_the_top_eV": -0.06, "rev-vdW-DF2_prefactor_over_the_top_at_300_°C_per_s": "1.8e+11", "log10_rate_constant_per_s": {"rev-vdW-DF2": [7.6, 8.2, 8.7], "r²SCAN+rVV10": [8.3, 8.8, 9.1], "optB88-vdW": [7.0, 7.7, 8.2], "RPBE": [7.0, 7.8, 8.3], "range": [1.3, 1.1, 0.9], "range_without_RPBE": [1.3, 1.1, 0.9]}}, "backward": {"rev-vdW-DF2_zero_point_change_to_the_top_eV": -0.05, "rev-vdW-DF2_prefactor_over_the_top_at_300_°C_per_s": "1.8e+12", "log10_rate_constant_per_s": {"rev-vdW-DF2": [0.6, 2.7, 4.1], "r²SCAN+rVV10": [-1.0, 1.3, 3.0], "optB88-vdW": [0.3, 2.4, 3.9], "RPBE": [0.0, 2.1, 3.6], "range": [1.6, 1.4, 1.1], "range_without_RPBE": [1.6, 1.4, 1.1]}}, "from_the_gas": {"about": "Of an ideal gas that is trapped at every collision, and then either leaves or takes this step, on 15 sites a nm².", "collisions_per_site_and_s_at_10_Pa": [14000.0, 13000.0, 12000.0], "log10_chance_per_collision": {"rev-vdW-DF2": [-3.7, -3.4, -3.2], "r²SCAN+rVV10": [-3.1, -2.9, -2.7], "optB88-vdW": [-3.8, -3.5, -3.2], "RPBE": [-8.5, -7.4, -6.5], "range": [5.4, 4.5, 3.8], "range_without_RPBE": [0.7, 0.6, 0.5]}}}, "in_rev-vdW-DF2": {"apart": {"SiH4*": "no bond to the slab", "H*": "H to 1 Si", "SiH3*": "Si to 1 Si"}, "along_the_path": {"before": {"eV_against_the_top_on_the_structures_mesh": -0.39, "parting_Si1–H5_Å": 1.49, "bonded": "no bond to the slab"}, "top": {"eV_against_the_top_on_the_structures_mesh": 0.0, "parting_Si1–H5_Å": 1.66, "bonded": "Si to 1 Si; H to 1 Si"}, "after": {"eV_against_the_top_on_the_structures_mesh": -0.68, "parting_Si1–H5_Å": 3.15, "bonded": "Si to 1 Si; H to 1 Si"}}, "at_the_top": {"bonds_to_the_slab_Å": {"Si1–Si(l)": [2.73], "H5–Si(l)": [1.76]}, "own_bonds_Å": {"Si1–H2": 1.5, "Si1–H3": 1.5, "Si1–H4": 1.49, "Si1–H5": 1.66}, "bader_charge_e": -0.17, "bader_charges_e": {"Si1": 2.3, "H2": -0.63, "H3": -0.63, "H4": -0.64, "H5": -0.56}, "work_function_eV": {"the_layer_alone": 4.66, "with_it": 4.6}, "wavenumbers_cm-1": "267i 57 117 174 310 432 532 766 847 888 946 1303 2070 2098 2162", "structure_Å": "Si1 0.00 0.00 3.73; H2 -0.61 -1.30 4.16; H3 1.43 -0.09 4.18; H4 -0.69 1.13 4.40; H5 -0.79 -0.11 2.27; Si(l) 1.32 1.22 1.68; Si(l) -1.95 0.34 1.02"}}, "notes": ["SiH4* is bound differently on the clean face (Si to 1 Rh; H to 1 Rh), so the two faces' values are of unlike states.", "SiH4* is taken as it lands from the gas, with no full bond from its Si to the slab. A form with one may be much lower, and may be the one in which it lands on another face.", "In RPBE the reactant lies above the free molecule at this structure, so barriers and rates from that state mean little there."], "doubts": ["Some of these results are doubtful; see the notes after them."], "notes_on_the_results": {"doubts": ["In rev-vdW-DF2 1 of 5 starts of SiH3* on the clean face didn't stay as they were. The lowest of those became SiH2* + H*, 0.12 eV below the given state, which may be short-lived."]}, "run_times": ["a search for a fragment's layers with the learned potential PET-MAD (132 atoms): 6,828 s on 16 vCPUs (AMD EPYC).", "anneals by molecular dynamics, and relaxations with a learned potential, and not DFT (116 atoms): 104 s on one shared H100.", "relaxations with a learned potential, and not DFT (116 atoms): 1 s on one shared H100.", "rev-vdW-DF2 relaxation of a slab in our DFT code, 4 runs (116 atoms): 104 to 206 s each on 16 vCPUs (AMD EPYC).", "rev-vdW-DF2 single point on a slab in our DFT code, with a search for lower electronic states, 4 runs (116 to 121 atoms): 42 to 351 s each on 16 vCPUs (AMD EPYC, Intel Xeon).", "a search for a fragment's poses with the learned potential PET-MAD (121 atoms): 355 s on 16 vCPUs (Intel Xeon).", "a search for a step's saddles with the learned potential PET-MAD (121 atoms): 949 s on 16 vCPUs (AMD EPYC).", "rev-vdW-DF2 search for a saddle and its ends in our DFT code, with the learned potential PET-MAD choosing the steps (121 atoms): 883 s on 16 vCPUs (AMD EPYC).", "r²SCAN+rVV10 single point on a slab in our DFT code, with a search for lower electronic states, 2 runs (116 to 121 atoms): 243 to 382 s each on 16 vCPUs (AMD EPYC, Intel Xeon).", "optB88-vdW single point on a slab in our DFT code, with a search for lower electronic states, 2 runs (116 to 121 atoms): 49 s each on 16 vCPUs (AMD EPYC).", "RPBE single point on a slab in our DFT code, with a search for lower electronic states, 2 runs (116 to 121 atoms): 36 to 69 s each on 16 vCPUs (AMD EPYC, Intel Xeon).", "rev-vdW-DF2 force constants of an adsorbate by finite differences in our DFT code (121 atoms): 1,386 s on 16 vCPUs (Intel Xeon)."]}